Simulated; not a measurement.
{"formula": "NaCuScCl6", "space_group": "C2", "property": "relaxed structure and formation energy", "method": {"name": "r²SCAN+U (U = 3 eV on Cu)", "program": "dft", "known_error": "On oxides, oxysalts and halides of mono- and divalent Cu in our tests, each left out of the fit of its elements' energies, it missed measured formation enthalpies by 0.02 eV per atom on average. Its competing phases and elements may have used any of our builds. Put on one zero, their energies agreed within 0.13 meV per atom in nine of ten, but about one magnetic run in fifty ended in another state."}, "notes": ["A learned potential took the relaxation's first steps, and DFT finished it. No distortion of lower symmetry was looked for, except any that an order of spins or orbitals brings, so the crystal may be unstable against one.", "The hull is built from a list of measured and predicted phases of these elements, in the same method. Most of those were relaxed by a learned potential and then loosely by DFT, which in a few left the potential's cell as it was.", "The energies of the metals with a U, and of O₂, F₂ and Cl₂, each have a shift that is fitted to measured formation enthalpies.", "A label such as Cl1 counts that element's sites, in the structure's order.", "The formation energy is relative to bcc Na, Cu's fitted energy, hcp Sc (ferromagnetic in r²SCAN, unlike the real metal; the moments lower that metal by about 40 meV per Sc atom) and Cl₂'s fitted energy.", "Our list of phases has no other structure of this formula, so none was compared.", "Its gap is called direct or indirect in the zone of the magnetic cell, which is twice as large as the crystal's primitive cell and folds its bands.", "In our tests on five chlorides and bromides, the gap in r²SCAN with a U was up to 1.5 eV too narrow.", "r²SCAN+U can choose the wrong magnetic order, or give one to a crystal that really has none.", "With a U, an order of the d orbitals can distort a crystal far more than it really does."], "caution": "Some of these results are doubtful; see the notes after them.", "values": {"formation_energy_eV_per_atom": -1.773, "energy_above_hull_meV_per_atom": 23, "band_gap_eV": 1.58, "gap_is_direct": false, "least_direct_gap_eV": 1.61, "density_g_per_cm3": 2.65, "volume_Å3_per_atom": 23.98, "magnetic_order": "antiferromagnetic", "kind_of_order_is_decided_in_this_method": false, "net_moment_μB_per_formula_unit": 0.0, "dimensions_of_bonding": 3, "is_polar": true, "nearest_neighbours_Å": {"Cu–Cl": 2.32, "Sc–Cl": 2.41, "Na–Cl": 2.78}, "neighbours": {"Na": "6 Cl (2 at 2.78, 2 at 2.88 and 2 at 2.89 Å) [NaCl₆ octahedron, angles 85 to 100°]", "Cu": "6 Cl (2 at 2.32, 2 at 2.33 and 2 at 2.74 Å) [CuCl₆ octahedron, uneven bonds, angles 84 to 96°]", "Sc": "6 Cl (2 at 2.41 and 4 at 2.54 Å) [ScCl₆ octahedron, angles 79 to 101°]", "Cl1": "1 Cu at 2.32 Å, 1 Sc at 2.54 Å (Cu–Cl–Sc 97°) and 1 Na at 2.88 Å", "Cl2": "1 Sc at 2.41 Å, 1 Cu at 2.74 Å and 1 Na at 2.78 Å", "Cl3": "1 Cu at 2.33 Å, 1 Sc at 2.54 Å (Cu–Cl–Sc 98°) and 1 Na at 2.89 Å"}, "shortest_distances_of_other_pairs_Å": {"Cu–Sc": 3.64}, "lowest_mixture_of_other_formulas": [{"formula": "NaScCl4", "space_group": "Pbcn", "share_of_atoms": 0.667, "formation_energy_eV_per_atom": -2.318, "structure_is_from": "the Materials Project"}, {"formula": "CuCl2", "space_group": "C2/m", "share_of_atoms": 0.333, "formation_energy_eV_per_atom": -0.75, "structure_is_from": "the Materials Project"}], "energy_above_that_mixture_meV_per_atom": 23}, "structure": {"cell": {"a": 6.579, "b": 10.613, "c": 6.193, "beta": 93.37}, "sites": [["Na", "2a", 0, 0, 0], ["Cu", "2b", 0, 0.3277, 0.5], ["Sc", "2b", 0, 0.6706, 0.5], ["Cl", "4c", 0.1309, 0.4857, 0.7274], ["Cl", "4c", 0.1704, 0.8147, 0.7509], ["Cl", "4c", 0.1763, 0.1745, 0.7053]], "relaxed_in": "r²SCAN+U (U = 3 eV on Cu)", "before_relaxation": {"source": "a calculated one from the Alexandria database", "space_group": "P312", "cell": {"a": 6.386, "c": 6.282}, "sites": [["Na", "1a", 0, 0, 0], ["Cu", "1d", "1/3", "2/3", 0.5], ["Sc", "1f", "2/3", "1/3", 0.5], ["Cl", "6l", 0.0049, 0.3659, 0.275]]}}, "notes_on_the_results": {"notes": ["The lowest orders that were compared lie within 1 meV per magnetic atom of each other, so in this method the crystal would order only below about 10 K, if at all, unless other pairs of spins couple more strongly.", "The crystal's relaxation began in space group P312 with 9 atoms in the primitive cell, and didn't keep that symmetry.", "Through its 6 Cl, Na shares corners with 6 Cu and 6 Sc. Through its 6 Cl, Cu shares edges with 3 Sc, and corners with 6 Na. Through its 6 Cl, Sc shares edges with 3 Cu, and corners with 6 Na.", "The magnetic order is undecided, since the lowest states are too close to rank with confidence.", "The gap depends on the order: in r²SCAN+U and on the same k-points, another state, with a net moment of 1.0 μB per formula unit, has a gap that is 0.12 eV narrower.", "Occupations of the d shells' natural orbitals, out of 1 for each spin, with U = 3 eV on Cu: Cu, majority 1.00 × 3, 0.99 × 2 and minority 1.00 × 3, 0.99, 0.43.", "The electrons with a U may settle in several states, and this is the lowest that a search found in this cell. The orbitals with a U have less symmetry than the starting structure, and the atoms were free to follow."]}, "run_times": {"relaxation_and_ground_state": ["The learned potential PET-MAD, first guess at the structure, which DFT may not use (9 atoms): 9 s on 4 vCPUs (AMD EPYC).", "r²SCAN+U single point (9 atoms, 4×4×4 k-mesh, spin-polarised): 42 s on 4 vCPUs (Intel Xeon).", "r²SCAN+U search for the lowest filling of the orbitals, 3 runs (spin-polarised, light settings): from 26 s (18 atoms, 9 k-points) to 78 s (9 atoms, 12 k-points) on 4 vCPUs (Intel Xeon), summing to 2.7 min.", "r²SCAN+U single point, 19 runs: from 18 s (9 atoms, 36 k-points, light settings) to 58 s (18 atoms, 18 k-points, spin-polarised, light settings) on 4 vCPUs (Intel Xeon), summing to 11 min.", "r²SCAN+U single point, 4 runs (spin-polarised): from 13 s (18 atoms, 24 k-points, light settings) to 29 s (18 atoms, 96 k-points) on 16 vCPUs (Intel Xeon), summing to 72 s.", "r²SCAN+U relaxation, 2 runs (9 atoms, spin-polarised, 6 steps): 12 s (48 k-points) and 27 s (96 k-points) on 16 vCPUs (Intel Xeon).", "r²SCAN+U single point with band energies, 3 runs (18 atoms, 96 k-points, spin-polarised): from 38 s (bands at 17 k-points) to 50 s (bands at 40 k-points) on 16 vCPUs (Intel Xeon), summing to 2.2 min.", "Together these used 2.1 vCPU-hours."]}}